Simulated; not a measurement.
{"formula": "CuPdO2", "space_group": "Pmmm", "property": "magnetic ordering temperature, exchange couplings and magnons", "method": {"name": "r²SCAN linear response, with a classical Monte Carlo", "program": "The DFT code and UppASD 6.0.2"}, "notes": ["These values belong to the calculated collinear order, which may well not be the real one, and another order would have others.", "The spins are turned slightly, with all the electrons free to relax, and the energy is mapped on E = −Σ J e·e over pairs of unit vectors, so a positive J favours parallel spins.", "The response leaves out the U with which the crystal was relaxed.", "The model leaves out anisotropy, which can hold a collinear order against a small gain.", "The Curie–Weiss temperature is much rougher than an ordering temperature, and can have the wrong sign where couplings compete.", "A coupling's neighbours are the number of such pairs that an atom of its first site has, on average.", "The remaining notes are on the crystal's structure and ground state.", "r²SCAN+U can choose the wrong magnetic order, or give one to a crystal that really has none."], "caution": "Some of these results are doubtful; see the notes after them.", "structure": {"cell": {"a": 2.956, "b": 3.015, "c": 5.253}, "sites": [["Cu", "1a", 0, 0, 0], ["Pd", "1h", 0.5, 0.5, 0.5], ["O", "2s", 0.5, 0, 0.2409]], "relaxed_in": "r²SCAN+U (U = 3 eV on Cu)", "starting_structure": "a calculated one from the Open Quantum Materials Database"}, "values": {"neel_temperature_K": null, "mean_field_temperature_K": null, "curie_weiss_temperature_K": -186, "model_keeps_the_order": false, "magnon_bandwidth_meV": null, "mean_spins_with_what_they_induce_μB": {"Cu": 0.8}, "chief_couplings": [{"pair": "Cu–Cu", "distance_Å": 2.96, "neighbours": 2, "spins": "opposed", "J_meV": -12.0}, {"pair": "Cu–Cu", "distance_Å": 3.01, "neighbours": 2, "spins": "opposed", "J_meV": -0.8}, {"pair": "Cu–Cu", "distance_Å": 4.22, "neighbours": 4, "spins": "parallel", "J_meV": -1.9}, {"pair": "Cu–Cu", "distance_Å": 5.91, "neighbours": 2, "spins": "parallel", "J_meV": -9.4}, {"pair": "Cu–Cu", "distance_Å": 6.06, "neighbours": 4, "spins": "opposed", "J_meV": -1.4}, {"pair": "Cu–Cu", "distance_Å": 6.74, "neighbours": 8, "spins": "parallel", "J_meV": 0.6}, {"pair": "Cu–Cu", "distance_Å": 11.82, "neighbours": 2, "spins": "parallel", "J_meV": 1.1}]}, "ground_state": {"method": "r²SCAN+U", "program": "dft", "energy_above_hull_meV_per_atom": 60, "magnetic_order": "antiferromagnetic"}, "notes_on_the_results": {"notes": ["An oxide or a halide without a gap is often a false metal, whose couplings can be far from the real crystal's.", "In this calculation it is a metal.", "All of one atom's couplings add up to: Cu +19.4 meV. In such a sum each counts as positive where it favours this order. The model fades them out between 12 and 24 Å, and each sum is of the faded ones, though the chief couplings are given whole. Couplings that aren't listed change these sums markedly. In the model, parallel spins lie 34 meV per spin above this order, with the structure held.", "Cooled in UppASD, the model ends in a spiral or canted state, 4.6 meV per spin below this order. That gain is 32.0% of the cooled state's energy. In that state the Cu–Cu pairs at 2.96 Å that are opposed in this order have a mean cosine of −0.38, and the Cu–Cu pairs at 5.91 Å that are parallel in this order have a mean cosine of −0.71.", "In a classical Monte Carlo (UppASD) the cooled state orders at 48 K, against 110 K in mean field. Since that state isn't the collinear order that was calculated, neither of its temperatures is given as a value. Couplings from small turns may not hold so far from the calculated order, so they suggest only that turning some spins would lower it. In one direction its order has next to no stiffness, since its layers or chains are hardly coupled or since couplings cancel, and a lone layer or chain of such spins never quite orders. So the Monte Carlo's figure is only an estimate: the temperature at which the order spreads across the finite sample that was simulated, or across one of its layers. Whether and where the real crystal orders would depend on its anisotropy and on quantum fluctuations, which are left out.", "The response is on a k-mesh of 1,000 points, with a smearing of 0.1 eV.", "A metal's distant couplings converge slowly. In our test on 142 metals of up to 16 atoms, by the force theorem, a k-mesh 1.5 times as fine, with the couplings faded out by 36 Å, changed the mean-field temperature by a median 1%. It changed those stiffnesses and magnon speeds that we would give as values by a median 3%, and one in ten by over 14%, and it reversed the order's stability against small turns in 9 of the metals.", "The remaining notes are on the crystal's structure and ground state.", "The crystal lies 60 meV per atom above another structure of this formula, one from the Materials Project in space group Pmna.", "The crystal comes out as a metal with its U, which suits insulators: a U favours moments, and an order of charges or orbitals that would open a gap can be missed."]}, "run_times": {"this_property": ["r²SCAN single point (8 atoms, 150 k-points, spin-polarised, light settings): 23 s on 4 vCPUs (Intel Xeon).", "r²SCAN single point with exchange couplings (8 atoms, 1,000 k-points, spin-polarised): 4.6 min on 8 vCPUs (Intel Xeon).", "UppASD, classical Heisenberg Monte Carlo temperature scan with the model's ground state (2 spins and 1,250 couplings per cell, supercells of some thousands of spins): 14 min on 2 vCPUs (Intel Xeon).", "Together these used 66 vCPU-minutes."]}}